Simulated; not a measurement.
{"formula": "ZrNbAl4", "space_group": "F-43m", "property": "Bader charges", "method": {"name": "r²SCAN, with Bader's analysis of the density", "program": "our DFT code", "known_error": "In our tests on over 100 crystals, our DFT code's and VASP's mean charges of an element differed by 0.01 e in the median, and by about 0.3 e at most, in perchlorates, where our DFT code's match a calculation with all the electrons."}, "notes": ["A Bader charge is not an oxidation state: in a salt it's usually smaller, and in an alloy it also counts how the atoms share the space.", "Our own script averages the atoms' charges, and gives any maximum of the density on a bond between two like atoms of a non-metal or metalloid to those atoms.", "Electrons between the atoms, as in an electride, count as an atom's unless the density has a maximum there."], "structure": {"cell": {"a": 7.363}, "sites": [["Zr", "4a", 0, 0, 0], ["Nb", "4c", 0.25, 0.25, 0.25], ["Al", "16e", 0.6252, 0.6252, 0.6252]], "relaxed_in": "r²SCAN", "starting_structure": "a calculated one from the Alexandria database"}, "values": {"mean_charges_e": {"Zr": 1.11, "Nb": 0.17, "Al": -0.32}, "mean_basin_volumes_Å3": {"Zr": 15.9, "Nb": 19.8, "Al": 16.0}}, "ground_state": {"method": "r²SCAN", "program": "our DFT code", "energy_above_hull_meV_per_atom": 55, "magnetic_order": "none"}, "run_times": {"this_property": ["Our DFT code, r²SCAN single point with Bader charges (6 atoms, 1,024 k-points): 14 s on 4 vCPUs (AMD EPYC)."]}}